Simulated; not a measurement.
{"formula": "BiSb3Te6", "space_group": "R-3m", "property": "point defect", "of": {"defect": "Bi on Sb's site"}, "method": {"name": "HSE06 supercell at one k-point, with the atoms held where r²SCAN+rVV10 left them after a search in PBEsol, and corrected for its size", "program": "VASP 6.6.1, with our DFT code for the band gap and the permittivities, and pydefect 0.10.1 for the correction", "known_error": "This sort of defect wasn't checked systematically, but donors' levels deeper than 0.1 eV were 0.3 eV from measured ones on average, and anion vacancies' 0.5 eV."}, "notes": ["An electron that might trap itself beside it wasn't sought. Only the nearest neighbours are listed, so longer bonds may be left out.", "The remaining notes are on the crystal's structure and ground state.", "The ground state's band edges weren't searched for again with spin–orbit coupling, so its gap with that may be too wide. The ground state's two gaps alone don't show whether spin–orbit coupling has inverted the bands.", "Without spin–orbit coupling, the gap in r²SCAN+rVV10 of a compound of Pb, Bi or Po can be far wider than the real one, as it is in PbTe and Bi₂Te₃.", "With spin–orbit coupling a gap in r²SCAN+rVV10 is usually too narrow, unless the bands are inverted, so it needn't be nearer the real one than the gap without."], "caution": "Some of these results are doubtful; see the notes after them.", "structure": {"cell": {"a": 8.628, "c": 31.106}, "sites": [["Bi", "6c", 0, 0, 0.3984], ["Sb", "18h", 0.1659, 0.8341, 0.9363], ["Te", "3a", 0, 0, 0], ["Te", "6c", 0, 0, 0.2162], ["Te", "9e", 0.5, 0, 0], ["Te", "18h", 0.1621, 0.8379, 0.1192]], "relaxed_in": "r²SCAN+rVV10", "starting_structure": "an ordered model of a disordered alloy, made by putting other elements into a structure from the Materials Project or the Crystallography Open Database and relaxing it with the learned potential PET-OMat"}, "values": {"host_band_gap_eV": 0.52, "stable_charges": [0], "transition_levels": []}, "ground_state": {"method": "r²SCAN+rVV10", "program": "our DFT code", "energy_above_hull_meV_per_atom": 0, "magnetic_order": "none"}, "notes_on_the_results": {"notes": ["Charges from +2 to −2 were calculated, in a supercell of 60 atoms whose images lie 11.5 Å apart. There, at one mean-value k-point, away from Γ, VASP relaxed 13 defect structures with PBEsol, and then, with r²SCAN+rVV10, the best at each charge that the defect held. A relaxation stops, often at its first step in the second functional, once it is predicted to gain under 4 meV more in the first or 8 meV in the second, and that gain is counted. One that runs out of steps may have up to 50 meV left. The size correction (after Kumagai and Oba) uses a static permittivity of 26 to 154 by axis, from our DFT code's perturbation theory with r²SCAN. That functional gives this crystal a direct gap of only 0.39 eV, so the permittivity is a rough one, from a coarse k-mesh that avoids the points of high symmetry.", "VASP then ran HSE06 on one of the defect's structures and on the perfect cell, with the atoms held. Those are the states that were stable in r²SCAN or might become so, and the hybrid hasn't tested any other charge. The valence-band top is the perfect cell's highest level, moved by r²SCAN's step from its k-point to the true top, and the gap of 0.5 eV is HSE06's by our DFT code. These values leave out spin–orbit coupling, which narrows the ground state's gap by 0.20 eV.", "The defect is neutral at every Fermi level, with no level found in the gap. No positive state was found to be stable in the gap. No negative state was found to be stable in the gap.", "Counting from the valence-band top, the study from r²SCAN+rVV10's energies, in the same gap, has no level in the gap.", "At a charge of 0, it has 6 Te at 3.07 to 3.24 Å, where Sb had 6 Te at 3.00 to 3.19 Å."]}, "run_times": {"this_property": ["Our DFT code, r²SCAN single point (20 atoms, 16 k-points): 11 s on 4 vCPUs (AMD EPYC).", "Our DFT code, r²SCAN single point (20 atoms, 108 k-points): 8 s on 16 vCPUs (AMD EPYC).", "Our DFT code, r²SCAN single point with band energies, 3 runs (20 atoms, 49 k-points): from 10 s (bands at 14 k-points) to 16 s (bands at 39 k-points) on 16 vCPUs (AMD EPYC), summing to 37 s.", "Our DFT code, r²SCAN single point with band energies (20 atoms, 36 k-points, bands at 4 k-points): 14 s on 4 vCPUs (AMD EPYC).", "Our DFT code, HSE06 single point with band energies (20 atoms, 25 k-points, bands at 5 k-points): 3.6 min on 32 vCPUs (AMD EPYC).", "Our DFT code, r²SCAN DFPT permittivity and Born charges with their ground state (20 atoms, 16 k-points): 5.5 min on 16 vCPUs (AMD EPYC).", "Our DFT code, r²SCAN DFPT Γ-point phonons with their ground state (20 atoms, 16 k-points): 32 min on 16 vCPUs (AMD EPYC).", "pydefect, finite-size charge corrections, 12 runs: 2 to 4 s each on 4 vCPUs (Intel Xeon), summing to 31 s.", "Its runs, timed or not, include those on the perfect crystal, and the semilocal search for the defect's structures."]}}